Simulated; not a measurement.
{"formula": "Rb2ReBr2Cl4", "space_group": "I4/mmm", "property": "effective masses", "method": {"name": "r²SCAN+rVV10 without spin–orbit coupling or phonons, as the bare bands' conductivity masses, averaged over each edge's carriers at 300 K", "program": "The DFT code and BoltzTraP2 26.3.1", "known_error": "We have no test on magnets, whose masses depend strongly on the functional."}, "notes": ["A carrier's mass is the harmonic mean over directions.", "The distance to the next band is the least at one k-point, among the states within 0.1 eV of the edge.", "Spin–orbit coupling on its heavy atoms can change the masses markedly.", "The moments are held in their order, which a real crystal may have lost at 300 K. Another order, even of nearly the same energy, can halve or double a heavy mass.", "Values are capped at 50 mₑ. A heavier mass is only rough, and the interpolation's noise can make it far too light.", "The remaining notes are on the crystal's structure and ground state.", "Without a U, the gap in r²SCAN+rVV10 of a compound with moments on an open d shell can be several times too narrow.", "With spin–orbit coupling a gap in r²SCAN+rVV10 is usually too narrow, so it needn't be nearer the real one than the gap without.", "The magnetic orders were compared without spin–orbit coupling, which is strong on Re, and can change which is lowest.", "r²SCAN+rVV10 can choose the wrong magnetic order, or give one to a crystal that really has none."], "values": {"electron_mass_mₑ": 2.6, "electron_masses_by_direction_mₑ": {"in the ab plane": 1.8, "along c": 47}, "electron_density_of_states_mass_mₑ": 3.6, "effective_density_of_conduction_states_at_300_K_per_cm3": 1.7e+20, "distance_to_the_next_conduction_band_of_its_spin_eV": 0.04, "hole_mass_mₑ": 2.4, "hole_masses_by_direction_mₑ": {"in the ab plane": 1.6, "along c": "over 50"}, "hole_density_of_states_mass_mₑ": 3.4, "effective_density_of_valence_states_at_300_K_per_cm3": 1.6e+20, "distance_to_the_next_valence_band_of_its_spin_eV": 0.13}, "structure": {"cell": {"a": 7.136, "c": 10.05}, "sites": [["Rb", "4d", 0, 0.5, 0.25], ["Re", "2a", 0, 0, 0], ["Br", "4e", 0, 0, 0.2505], ["Cl", "8h", 0.2342, 0.2342, 0]], "relaxed_in": "r²SCAN+rVV10", "starting_structure": "a calculated one from the Alexandria database"}, "ground_state": {"method": "r²SCAN+rVV10", "program": "dft", "energy_above_hull_meV_per_atom": 4, "magnetic_order": "antiferromagnetic"}, "notes_on_the_results": {"notes": ["Holes: 1.58 mₑ in the ab plane and over 720 along c, with a harmonic mean of 2.36. Their density-of-states mass, with all bands and valleys, is 3.44 mₑ. At the edge's own wavevector, the next band of its spin lies 0.34 eV lower. Among the states within 0.1 eV of the edge, that vertical distance falls to about 0.13 eV.", "The magnetic cell is twice as large as the crystal's primitive cell. That folds the bands, so the next band can be the same one, brought from another wavevector."]}, "run_times": {"this_property": ["r²SCAN+rVV10 single point with band energies, 6 runs (18 atoms, 72 k-points, spin-polarised): from 6 s (bands at 18 k-points) to 3.0 min (bands at 320 k-points) on 16 vCPUs, summing to 5.2 min.", "BoltzTraP2, band interpolation and Boltzmann transport (18 atoms, 12 bands, 295 irreducible k-points): 3 s on 4 vCPUs (Intel Xeon).", "Together these used 83 vCPU-minutes."]}}